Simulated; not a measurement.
{"formula": "Na5PuO6", "space_group": "C2/m", "property": "magnetic ground state among collinear orders", "method": {"name": "r²SCAN+U (U = 1 eV on Pu)", "program": "dft", "known_error": "Our tests don't give its error for the magnetic order of a compound of Np or Pu, and it can choose the wrong order, or give one to a crystal that really has none."}, "notes": ["The moments are spins alone, and a site's is that within a sphere whose radius is about 0.4 of its atom's shortest bond.", "A label such as O1 counts that element's sites, in the structure's order.", "The values with spin–orbit coupling rest on a further run, with no atom moved and the spins started along c. All the others leave it out.", "The moments on plutonium are the spins alone, without the orbital moment, which opposes the spin and is usually as large or larger. The real moments on plutonium, and their order, may be quite different, or they may vanish.", "With spin–orbit coupling a gap in r²SCAN+U is usually too narrow, so it needn't be nearer the real one than the gap without."], "caution": "Some of these results are doubtful; see the notes after them.", "structure": {"cell": {"a": 5.77, "b": 9.92, "c": 5.698, "beta": 110.42}, "sites": [["Na", "2a", 0, 0, 0], ["Na", "4g", 0, 0.3249, 0], ["Na", "4h", 0, 0.1669, 0.5], ["Pu", "2d", 0, 0.5, 0.5], ["O", "4i", 0.2898, 0, 0.7108], ["O", "8j", 0.2182, 0.3555, 0.7236]], "relaxed_in": "r²SCAN+U (U = 1 eV on Pu)", "starting_structure": "a calculated one from the Open Quantum Materials Database"}, "values": {"magnetic_order": "ferromagnetic", "kind_of_order_is_decided_in_this_method": false, "net_moment_μB_per_formula_unit": 1.0, "magnetisation_T": 0.076, "site_moments_μB": {"Pu": 1.27, "O1": -0.08, "O2": -0.09}, "with_spin_orbit": {"sizes_of_spin_moments_μB": {"Pu": 1.16}, "net_spin_moment_μB_per_formula_unit": 0.97}, "without_it_on_the_same_k_points": {"sizes_of_spin_moments_μB": {"Pu": 1.27}, "net_spin_moment_μB_per_formula_unit": 1.0}, "list_of_orders": [{"order": "spins opposed in all of the Pu–Pu pairs at 5.70 Å and none at 5.74 Å", "energy_meV_per_magnetic_atom": -0.3}, {"order": "spins opposed in none of the Pu–Pu pairs at 5.70 Å and half at 5.74 Å", "energy_meV_per_magnetic_atom": 0.0}, {"order": "parallel spins", "energy_meV_per_magnetic_atom": 0}, {"order": "spins opposed in none of the Pu–Pu pairs at 5.70 Å and all at 5.74 Å", "energy_meV_per_magnetic_atom": 0.1}]}, "ground_state": {"method": "r²SCAN+U", "program": "dft", "energy_above_hull_meV_per_atom": 0}, "notes_on_the_results": {"notes": ["By their coarse meshes of k-points, the list's energies can be several meV off.", "The lowest orders that were compared lie within 1 meV per magnetic atom of each other, so in this method the crystal would order only below about 10 K, if at all, unless other pairs of spins couple more strongly.", "The magnetic order is undecided, since the lowest states are too close to rank with confidence. One of them has opposed spins and no net moment, and the values are for another.", "No state is clearly lower than this one, of those found from seven collinear starts. The list's distances and energies, per Pu, are from rougher runs with fewer k-points, on the structure relaxed from parallel spins. With the full k-points, and relaxed only where that promised a gain, the best other state lies 0.3 meV per Pu lower. That is so slight that parallel spins are shown by convention. The gap depends on the order: in r²SCAN+U and on the same k-points, another state, with opposed spins and no net moment, has a gap that is 0.07 eV wider. The list leaves out further states, from +0.2 up.", "The electrons with a U may settle in several states, and this is the lowest that a search found in this cell."]}}